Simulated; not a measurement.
{"formula": "K3NbO(HF2)F5", "space_group": "C2/c", "property": "electric field gradients and quadrupole couplings", "method": {"name": "r²SCAN", "program": "dft", "known_error": "In our tests on 74 crystals, 83 quadrupole couplings of various elements lay typically 10% from the measured ones, and within 25% four times in five, though small ones can be far off."}, "notes": ["The gradients are for atoms at rest. Vzz is the tensor's principal value of largest size. A coupling is the size of eQVzz/h, for the isotope's tabulated quadrupole moment Q (Stone, IAEA, INDC(NDS)-0833, 2021). A site's number counts its element's sites in the structure's order.", "Our tests had no ²H. Where water or a CH₃, NH₃ or NH₄ group turns, a measured coupling is an average, and can be far smaller.", "The remaining notes are on the crystal's structure and ground state.", "In a wide-gap oxide of Ti, V, Nb, Ta, Mo or W, the gap in r²SCAN is typically 0 to 15% below the measured edge of absorption, by our tests."], "structure": {"cell": {"a": 8.86, "b": 13.758, "c": 6.832, "beta": 92.94}, "sites": [["K", "4e", 0, 0.1459, 0.25], ["K", "8f", 0.2224, 0.3965, 0.2183], ["Nb", "4e", 0, 0.6707, 0.25], ["O", "4e", 0, 0.5438, 0.25], ["H", "4a", 0, 0, 0], ["F", "4e", 0, 0.822, 0.25], ["F", "8f", 0.0341, 0.3128, 0.4691], ["F", "8f", 0.1267, 0.0111, 0.4994], ["F", "8f", 0.2166, 0.3114, 0.8133]], "relaxed_in": "r²SCAN", "starting_structure": "a calculated one from the Materials Project"}, "values": {"sites": {"K1": {"Vzz_1e21_V_per_m2": 1.15, "asymmetry": 0.74, "isotope": "39K", "quadrupole_coupling_size_MHz": 1.67, "highest_NQR_line_MHz": 0.91}, "K2": {"Vzz_1e21_V_per_m2": -1.62, "asymmetry": 0.37, "isotope": "39K", "quadrupole_coupling_size_MHz": 2.36, "highest_NQR_line_MHz": 1.21}, "Nb": {"Vzz_1e21_V_per_m2": -15.5, "asymmetry": 0.13, "Vzz_axis": "along b (towards a neighbouring O)", "isotope": "93Nb", "quadrupole_coupling_size_MHz": 120, "highest_NQR_line_MHz": 19.9}, "O": {"Vzz_1e21_V_per_m2": -5.45, "asymmetry": 0.05, "isotope": "17O", "quadrupole_coupling_size_MHz": 3.37, "highest_NQR_line_MHz": 1.01}, "H": {"Vzz_1e21_V_per_m2": 0.79, "asymmetry": 0.32, "isotope": "2H", "quadrupole_coupling_size_MHz": 0.055, "highest_NQR_line_MHz": 0.045}, "F1": {"Vzz_1e21_V_per_m2": 2.13, "asymmetry": 0.13}, "F2": {"Vzz_1e21_V_per_m2": 4.92, "asymmetry": 0.75}, "F3": {"Vzz_1e21_V_per_m2": 10.5, "asymmetry": 0.15}, "F4": {"Vzz_1e21_V_per_m2": 4.81, "asymmetry": 0.79}}}, "ground_state": {"method": "r²SCAN", "program": "dft", "energy_above_hull_meV_per_atom": 16, "magnetic_order": "none"}, "notes_on_the_results": {"notes": ["By Löwdin's projections, Nb's d orbitals hold 2.86 electrons, and dxy + dx²−y² − (dxz + dyz)/2 − dz² is −0.37, with z along the axis of Vzz. These counts move charge from anions to cations, so they compare only between sites with like neighbours, and to about 0.03 electron. A positive imbalance makes Vzz more positive, but uneven p orbitals, which aren't counted, often outweigh it."]}, "run_times": {"this_property": ["r²SCAN single point with electric field gradients (26 atoms, 96 k-points): 10 s on 16 vCPUs (AMD EPYC).", "r²SCAN single point (26 atoms, 96 k-points): 19 s on 16 vCPUs (AMD EPYC).", "Together these used 7.7 vCPU-minutes."]}}